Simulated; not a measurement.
{"formula": "PuPt4Au", "space_group": "F-43m", "property": "Bader charges", "method": {"name": "r²SCAN, with Bader's analysis of the density", "program": "our DFT code", "known_error": "In our tests on over 100 crystals, our DFT code's and VASP's mean charges of an element differed by 0.01 e in the median, and by about 0.3 e at most, in perchlorates, where our DFT code's match a calculation with all the electrons."}, "notes": ["A Bader charge is not an oxidation state: in a salt it's usually smaller, and in an alloy it also counts how the atoms share the space.", "Our own script averages the atoms' charges, and gives any maximum of the density on a bond between two like atoms of a non-metal or metalloid to those atoms.", "Electrons between the atoms, as in an electride, count as an atom's unless the density has a maximum there.", "The values leave out spin–orbit coupling.", "The remaining notes are on the crystal's structure and ground state.", "A partly filled 5f shell has several states in r²SCAN, and a calculation can end in one that is up to 0.1 eV per atom above the lowest, with another gap and another ranking of the magnetic orders. In our tests, r²SCAN's volumes for metals with moments on plutonium ran from 6% too small to 10% too large.", "The ground state's moments on plutonium are the spins alone, without the orbital moments that spin–orbit coupling brings. The real moments on plutonium, and their order, may be quite different, and in many such metals they vanish.", "DFT can miss strong correlation in the 5f bands of plutonium, so the real states at the Fermi level may be quite different.", "r²SCAN can give a metal moments that are too large, or that the real one lacks, and can choose the wrong order."], "caution": "The crystal's structure or ground state is in some doubt; see the notes after the results.", "values": {"mean_charges_e": {"Pu": 1.76, "Pt": -0.38, "Au": -0.23}, "mean_basin_volumes_Å3": {"Pu": 17.9, "Pt": 17.4, "Au": 19.9}}, "structure": {"cell": {"a": 7.545}, "sites": [["Pu", "4a", 0, 0, 0], ["Pt", "16e", 0.6245, 0.6245, 0.6245], ["Au", "4c", 0.25, 0.25, 0.25]], "relaxed_in": "r²SCAN", "starting_structure": "a calculated one from the Alexandria database"}, "ground_state": {"method": "r²SCAN", "program": "our DFT code", "energy_above_hull_meV_per_atom": 0, "magnetic_order": "ferromagnetic", "kind_of_order_is_decided_in_this_method": false}, "notes_on_the_results": {"notes": ["The remaining notes are on the crystal's structure and ground state.", "A distortion to a lower symmetry shifts atoms by up to 0.06 Å, which is averaged out in the structure that is given.", "Spin–orbit coupling takes the ground state's density of states at the Fermi level from 0.78 to 0.52 per eV per atom. So large a change may come from a sharp peak, and is then unreliable."]}, "run_times": {"this_property": ["Our DFT code, r²SCAN single point with Bader charges (12 atoms, 500 k-points, spin-polarised): 89 s on 16 vCPUs (Intel Xeon)."]}}